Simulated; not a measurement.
{"fragment": "Al", "formula": "Al", "covered_by": "Al*, 19 in the cell, or 16.4 a nm²", "face": "Al₃Sc(111)", "about": "Part of a network of reactions for the thermal atomic layer deposition of Al3Sc on itself. The slab was cut from the crystal at rev-vdW-DF2's lattice (a = 4.094 Å), and is 7.3 Å thick, with its lowest 50% of atoms held and Al and Sc outermost. In rev-vdW-DF2 it had the lowest surface energy of 9 endings of 5 low-index faces that aren't polar, each in its smallest cell, at chemical potentials midway between those of the film's equilibria with its two neighbouring solids. In rev-vdW-DF2's tests of this slab with Cl, CO and an adatom, a finer k-mesh than the energies' moved an energy of adsorption by up to 0.03 eV (2.3%), a wider cell (where the site was the same) by 0.04 eV (2.8%), and more held layers by 0.11 eV (7.6%), where the percentages are of those energies' mean size.", "method": "Plane-wave PAW DFT in our DFT code. rev-vdW-DF2 made the structures and vibrations, from starts that learned potentials proposed, and r²SCAN+rVV10, optB88-vdW and RPBE are single points on those structures. optB88-vdW is close kin to rev-vdW-DF2, so their agreement shows little. RPBE has no dispersion, so it binds large fragments too weakly, to the slab and to each other. A star marks what is adsorbed. Energies are electronic, with no zero-point energy unless they say so. PET-MAD ran with D3 dispersion. The slab is Al48Sc16, with its lowest 32 atoms held, in a cell of 1.16 nm² by 25 Å, with a dipole correction. Its k-mesh is 2×2 shifted for structures and 3×3 shifted for energies, which are extrapolated from a Gaussian smearing of 0.2 eV. Each energy had a search for lower electronic states. rev-vdW-DF2's also tested for a magnet, and the other methods have spin only where it found one. In a bond or a structure the slab's atoms are marked (s) and the layer's (l), and z is from the slab's highest atom under the layer alone. Atoms count as bonded within 1.22 times the sum of their covalent radii plus 0.1 Å, and hollows of different stacking aren't told apart. Wavenumbers are with the slab held still, so by the reduced mass the stretch of a bond to one of its atoms is too low, by up to about half where that atom is much the lighter. The layer is held still too, so the stretch of a heavy atom's bond to one of its light atoms can be several times too low. The layer serves as the surface. Its atoms stay near their places in the lowest arrangement found in which all touch the slab, and none of the slab's moves by over about 1.8 Å. Each energy is taken against that layer alone. Whatever the equation names is added to the whole layer. Whether such a layer would form, or last at a process's temperature, isn't tested here.", "the_layer_alone_in_rev-vdW-DF2": {"copies_by_their_bonds": {"Al to 2 Al and 1 Sc": 5, "Al to 1 Al": 5, "Al to 1 Al and 1 Sc": 4, "Al to 1 Sc": 2, "Al to 3 Al": 2, "Al to 2 Al": 1}, "contacts_of_bonding_length_between_copies": {"Al–Al": 57}}, "known_errors": ["Against 9 binding energies of H, O and small molecules on Ru, Rh and Ir, derived from measurements, the mean absolute error was 0.33 eV (29% of the mean size) in rev-vdW-DF2, 0.49 (43%) in r²SCAN+rVV10, 0.33 (29%) in optB88-vdW and 0.29 (25%) in RPBE. In rev-vdW-DF2, all of them were too strong. RPBE's error is mostly that of NH₃ and two alkanes, which it binds too weakly or not at all. In rev-vdW-DF2, 7 differences between them of over 0.2 eV (0.61 on average) were 25% off, and 100% had the right sign. So rev-vdW-DF2 missed our pass mark (0.2 eV and 25%, with differences under 50% off and 85% right in sign). Trends between faces are barely tested. No measured case had a halogen, a precursor or a large ligand, or was on Mo or a compound.", "That check is of clean faces. Among spectators only two values were checked, water's binding among O on Ru and CO's barrier to burning among O on Rh (with 0.44 of a layer, against the measured 0.5), and the mean absolute error was 0.18 eV (20% of the mean size) in rev-vdW-DF2, 0.33 (37%) in r²SCAN+rVV10, 0.18 (21%) in optB88-vdW and 0.27 (30%) in RPBE. These are too few for a pass.", "A lower arrangement may exist. A fragment that is no step's reactant has seldom had such a start.", "Of 161 random states and tops on covered faces, a search twice as long from another seed found one lower by over 0.1 eV for 29 (18%), by 1.12 eV at most, and only a higher one for 25. It found one for 1 of the 2 that had none.", "In 14 random cases with no spin in the narrower cells, VASP's r²SCAN+rVV10 gave the saddles' heights over their two ends within 0.008 eV of this program's on average (1.0% of their mean size), and 0.04 eV at worst."], "search": "The learned potential PET-MAD relaxed 32 starts. Another learned potential relaxed the lowest again, with more starts. DFT relaxed 4 of the proposed structures.", "reaction": "Al(solid) → Al*", "its_energy_eV": {"covered": {"rev-vdW-DF2": 0.34, "r²SCAN+rVV10": 0.46, "optB88-vdW": 0.28, "RPBE": 0.27, "range": "0.19 eV, 56% of their mean size (0.18 eV without RPBE)", "signs": "agree"}, "clean": {"rev-vdW-DF2": 0.05, "r²SCAN+rVV10": 0.04, "optB88-vdW": -0.02, "RPBE": 0.1}}, "rise_from_the_clean_face_eV": {"rev-vdW-DF2": 0.29, "r²SCAN+rVV10": 0.42, "optB88-vdW": 0.3, "RPBE": 0.17, "range": "0.25 eV, 85% of their mean size (0.13 eV without RPBE)", "signs": "agree"}, "in_rev-vdW-DF2": {"bonded": "Al to 4 Al", "bonded_on_the_clean_face": "Al to 3 Al", "bonds_to_the_slab_Å": {"Al1–Al(l)": [2.67, 2.75, 2.79, 2.79]}, "bader_charge_e": 0.18, "work_function_eV": {"the_layer_alone": 4.21, "with_it": 4.27}, "wavenumbers_cm-1": "138 153 186", "structure_Å": "Al1 0.00 0.00 4.23; Al(l) -0.08 0.04 1.56; Al(l) -0.33 2.57 3.18; Al(l) -2.16 -1.45 3.21; Al(l) 2.33 -1.08 3.24"}, "doubts": ["Some of these results are doubtful; see the notes after them."], "notes_on_the_results": {"doubts": ["Al* moves distant atoms of the slab or the layer by up to 1.29 Å, so its energy may include a change of the face itself.", "In rev-vdW-DF2 2 of 4 starts of Al* didn't stay as they were. The lowest of those moved an atom of the surface by 1.8 Å, 0.05 eV below the given state, which may be short-lived."]}, "run_times": ["a search for a fragment's layers with the learned potential PET-MAD (84 atoms): 1,716 s on 16 vCPUs (AMD EPYC).", "anneals by molecular dynamics, and relaxations with a learned potential, and not DFT (83 atoms): 96 s on one shared H100.", "relaxations with a learned potential, and not DFT, 2 runs (83 to 84 atoms): 1 to 6 s each on one shared H100.", "rev-vdW-DF2 relaxation of a slab in our DFT code, 9 runs (83 to 84 atoms): 29 to 133 s each on 16 vCPUs (AMD EPYC, Intel Xeon).", "rev-vdW-DF2 single point on a slab in our DFT code, with a search for lower electronic states, 6 runs (83 to 84 atoms): 14 to 820 s each on 16 vCPUs (AMD EPYC, Intel Xeon).", "a search for a fragment's poses with the learned potential PET-MAD (84 atoms): 143 s on 16 vCPUs (Intel Xeon).", "r²SCAN+rVV10 single point on a slab in our DFT code, with a search for lower electronic states, 3 runs (83 to 84 atoms): 101 to 106 s each on 16 vCPUs (AMD EPYC).", "optB88-vdW single point on a slab in our DFT code, with a search for lower electronic states, 3 runs (83 to 84 atoms): 46 to 86 s each on 16 vCPUs (AMD EPYC, Intel Xeon).", "RPBE single point on a slab in our DFT code, with a search for lower electronic states, 3 runs (83 to 84 atoms): 25 to 79 s each on 16 vCPUs (AMD EPYC, Intel Xeon).", "rev-vdW-DF2 force constants of an adsorbate by finite differences in our DFT code (84 atoms): 82 s on 16 vCPUs (AMD EPYC)."]}